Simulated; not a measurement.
{"formula": "Yb2O2Se", "space_group": "P-3m1", "property": "magnetic ordering temperature, exchange couplings and magnons", "method": {"name": "r²SCAN linear response, with a classical Monte Carlo", "program": "The DFT code and UppASD 6.0.2", "known_error": "Our tests had too few crystals with such spins to give its error, but a weak ferromagnet's temperature can be over ten times too high."}, "notes": ["These values belong to the calculated collinear order, which may well not be the real one, and another order would have others.", "The spins are turned slightly, with all the electrons free to relax, and the energy is mapped on E = −Σ J e·e over pairs of unit vectors, so a positive J favours parallel spins.", "The response is on a k-mesh of 1,352 points, with 62 empty bands and a smearing of 0.1 eV.", "The Curie–Weiss temperature is much rougher than an ordering temperature, and can have the wrong sign where couplings compete.", "The remaining notes are on the crystal's structure and ground state.", "r²SCAN binds trivalent Yb too weakly, by about 0.6 eV for each Yb atom beyond its usual error, and divalent YbCl₂ by 0.4, in our tests against measurement. It also puts Yb's filled 4f levels too high, which narrows the gap of a compound of divalent Yb or closes it.", "r²SCAN can give a metal moments that are too large, or that the real one lacks, and can choose the wrong order."], "caution": "Some of these results are doubtful; see the notes after them.", "values": {"curie_temperature_K": null}, "structure": {"cell": {"a": 3.748, "c": 6.832}, "sites": [["Yb", "2d", "1/3", "2/3", 0.2958], ["O", "2d", "1/3", "2/3", 0.6255], ["Se", "1a", 0, 0, 0]], "relaxed_in": "r²SCAN", "starting_structure": "a measured one from the Crystallography Open Database"}, "ground_state": {"method": "r²SCAN", "program": "dft", "energy_above_hull_meV_per_atom": 0, "magnetic_order": "ferromagnetic", "kind_of_order_is_decided_in_this_method": false}, "notes_on_the_results": {"notes": ["Because of the f moments of Yb, none of the figures below is given as a value.", "An oxide or a halide without a gap is often a false metal, whose couplings can be far from the real crystal's.", "In this calculation it is a metal. Its spins are Yb 0.90 μB, with what they induce around them. Spin–orbit coupling is left out, and the functional describes the f moments of Yb badly, so what follows may be far from the truth.", "The chief couplings in meV, each with the first atom's number of such neighbours: Yb–Yb +0.45 (3 at 3.53 Å), +0.44 (6 at 3.75 Å), +1.13 (3 at 4.59 Å), +0.07 (3 at 5.15 Å), +0.42 (3 at 5.92 Å), +0.03 (12 at 7.79 Å).", "All of one atom's couplings add up to: Yb +9.46 meV. The model fades them out between 7 and 14 Å, and each sum is of the faded ones, though the chief couplings are given whole.", "In the model this order is stable against every small turn, so no spiral, canting or other order lies lower.", "In a classical Monte Carlo (UppASD) it orders at 30 K, against 37 K in mean field. Moments this small change their size as they turn, which the model leaves out, so the temperatures may be wrong by a factor of two or more. The Curie–Weiss temperature is +37 K.", "Magnons, by UppASD's linear spin-wave theory without anisotropy: their band is 27 meV wide, and the stiffness D of ħω = Dq² is 64 meV Å², the geometric mean of three principal values that run from 52 to 96. That is an exchange stiffness A of 0.55 pJ/m. The higher magnons would be broadened by the electrons' spin flips.", "The remaining notes are on the crystal's structure and ground state.", "The magnetic order is undecided, since the lowest states are too close to rank with confidence.", "With an open 4f shell on Yb, the crystal may really have a gap: in our tests r²SCAN left none in NaYbS₂, to which HSE06 gave 2.2 eV."]}, "run_times": {"this_property": ["r²SCAN single point (5 atoms, 196 k-points, spin-polarised, light settings): 14 s on 4 vCPUs (AMD EPYC).", "r²SCAN single point with exchange couplings (5 atoms, 1,352 k-points, spin-polarised): 12 min on 16 vCPUs (AMD EPYC).", "UppASD, classical Heisenberg Monte Carlo temperature scan with the model's ground state and spin waves (2 spins and 274 couplings per cell, supercells of some thousands of spins): 28 s on 16 vCPUs (AMD EPYC).", "Together these used 3.5 vCPU-hours."]}}